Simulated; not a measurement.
{"formula": "Rb4As2S5", "space_group": "Cm", "property": "band gap", "method": {"name": "HSE06, without phonons or spin–orbit coupling, but for the values that name the coupling", "program": "dft", "known_error": "In our tests on 150 semiconductors to which it gave 1 to 4 eV, HSE06 missed the measured gap by 0.3 eV on average, and was up to about 1 eV too narrow in ionic ones."}, "notes": ["HSE06's band edges were sought on its k-mesh, at points where the ground state's bands lie at or near their edges, and where its own levels pointed to a narrower gap. So a place that symmetry doesn't fix is usually taken from those bands, and is only rough.", "Coordinates of k are in the reciprocal axes of the conventional cell."], "values": {"band_gap_eV": 3.01, "gap_type": "indirect", "valence_top_at": "zone-boundary point k = (1, 0, −0.5)", "conduction_bottom_at": "near k = (0.63, 0, 0.26)", "least_direct_gap_eV": 3.13, "least_direct_gap_at": "zone-boundary point k = (1, 0, −0.5)", "band_gap_with_spin_orbit_eV": 2.99}, "structure": {"cell": {"a": 10.75, "b": 7.659, "c": 9.071, "beta": 105.29}, "sites": [["Rb", "2a", 0, 0, 0], ["Rb", "2a", 0.1317, 0, 0.5786], ["Rb", "2a", 0.3672, 0, 0.3328], ["Rb", "2a", 0.6913, 0, 0.6218], ["As", "2a", 0.4571, 0, 0.8592], ["As", "2a", 0.7204, 0, 0.2363], ["S", "2a", 0.68, 0, 0.9732], ["S", "4b", 0.1119, 0.2709, 0.2857], ["S", "4b", 0.4373, 0.223, 0.698]], "relaxed_in": "r²SCAN+rVV10", "starting_structure": "a calculated one from the Alexandria database"}, "ground_state": {"method": "r²SCAN+rVV10", "program": "dft", "energy_above_hull_meV_per_atom": 34, "band_gap_eV": 2.38, "magnetic_order": "none"}, "notes_on_the_results": {"notes": ["The gap with spin–orbit coupling is HSE06's, less the 0.02 eV that the coupling takes from the gap in r²SCAN on this structure."]}, "run_times": {"this_property": ["HSE06 single point with band energies (11 atoms, 30 k-points, bands at 5 k-points): 37 s on 16 vCPUs (AMD EPYC).", "r²SCAN single point, 2 runs (11 atoms): 7 s (30 k-points) and 27 s (128 k-points) on 4 vCPUs (AMD EPYC).", "r²SCAN single point with band energies, 2 runs (11 atoms, 30 k-points): 9 s (bands at 49 k-points) and 12 s (bands at 78 k-points) on 16 vCPUs (AMD EPYC).", "r²SCAN single point with band energies (11 atoms, 30 k-points, bands at 35 k-points): 15 s on 4 vCPUs (AMD EPYC).", "r²SCAN+SOC single point with band energies (11 atoms, 30 k-points, with a search for the band edges over many further k-points): 43 s on 16 vCPUs (AMD EPYC).", "Together these used 30 vCPU-minutes.", "Of these, the runs added for a study of the band edges with spin–orbit coupling (methods run: r²SCAN, r²SCAN+SOC) used 20 vCPU-minutes.", "A calculation may also rest on runs that weren't added for it."]}}